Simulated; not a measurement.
{"formula": "Ba6Ga2Bi", "space_group": "Immm", "property": "Bader charges", "method": {"name": "r²SCAN, with Bader's analysis of an all-electron density by linearised augmented plane waves (LAPW), on the structure that was relaxed by PAW", "program": "The DFT code, after a first analysis in the DFT code", "known_error": "LAPW is used since a first analysis by PAW showed a very flat density between the atoms. There a small change of the density can create, remove or multiply the electrons outside the atoms, and the DFT code warns that even a small error or strain can change an atom's charge by over 1 e. We give no figure for LAPW's own error, and these values are for one functional, one volume and one k-mesh, and for its default basis. A larger basis can still change or remove a faint maximum."}, "notes": ["Sites are numbered by element in the order of the structure's list, and are given only where an element's atoms differ by 0.05 e or more.", "A Bader charge is not an oxidation state: in a salt it's usually smaller, and in an alloy it also counts how the atoms share the space.", "Our own script averages the atoms' charges, and gives any maximum of the density on a bond between two like atoms of a non-metal or metalloid to those atoms.", "Electrons between the atoms, as in an electride, count as an atom's unless the density has a maximum there.", "The values leave out spin–orbit coupling."], "caution": "The crystal's structure or ground state is in some doubt; see the notes after the results.", "values": {"mean_charges_e": {"Ba": 0.9, "Ga": -1.62, "Bi": -1.95}, "charges_of_unlike_sites_e": {"Ba1": 0.81, "Ba2": 0.91, "Ba3": 0.99, "Ga1": -1.67, "Ga2": -1.56, "Bi1": -2.0, "Bi2": -1.9}, "mean_basin_volumes_Å3": {"Ba": 39.3, "Ga": 43.8, "Bi": 69.2}, "electrons_outside_the_atoms_per_formula_unit": 0.23}, "structure": {"cell": {"a": 10.888, "b": 11.952, "c": 12.253}, "sites": [["Ba", "8l", 0, 0.309, 0.2287], ["Ba", "8m", 0.1832, 0, 0.1675], ["Ba", "8n", 0.2839, 0.317, 0], ["Ga", "4g", 0, 0.143, 0], ["Ga", "4i", 0, 0, 0.3939], ["Bi", "2b", 0, 0.5, 0.5], ["Bi", "2d", 0.5, 0, 0.5]], "relaxed_in": "r²SCAN", "starting_structure": "a calculated one from the Alexandria database"}, "ground_state": {"method": "r²SCAN", "program": "dft", "energy_above_hull_meV_per_atom": null, "magnetic_order": "antiferromagnetic"}, "notes_on_the_results": {"notes": ["The density has maxima away from the nuclei, whose 0.23 electrons per formula unit belong to no atom.", "Those maxima are faint: on the way to a nearby nucleus the density falls by at most 0.12%. The charges of a formula unit's atoms add up to the electrons outside the atoms, and so depend on them too.", "No other run in this record confirms LAPW's figures.", "The LAPW run was spin-polarised, and its cell of 36 atoms ended with an absolute magnetisation of 7.70 μB, for the first analysis's 7.68.", "The remaining notes are on the crystal's structure and ground state.", "DFT often gives a metal weak moments that the real one lacks, so this one's may not be real."]}, "run_times": {"this_property": ["r²SCAN single point with Bader charges (36 atoms, 54 k-points, spin-polarised): 3.8 min on 16 vCPUs (Intel Xeon).", "r²SCAN all-electron LAPW single point with Bader charges (36 atoms, 54 k-points, spin-polarised): 9.3 min on 16 vCPUs (Intel Xeon).", "Together these used 3.5 vCPU-hours."]}}